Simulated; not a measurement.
{"formula": "Na2Cd(SO4)2·4H2O", "space_group": "P2_1/c", "property": "phonon spectrum", "method": {"name": "harmonic phonons by finite displacements in r²SCAN", "program": "The DFT code for the forces and phonopy 4.13 for the interpolation, with our own scripts for the force constants and sums", "known_error": "In our tests of r²SCAN on insulators without moments, the highest optical frequency at Γ, without any longitudinal shift, was typically 1.3% from the measured one (91 crystals) and the entropy at 298 K 1.2% (62), with nine in ten within about 6 and 4%, but one soft polar mode was 30% too low."}, "notes": ["The force constants are from frozen waves at 8 distinct wavevectors, on a superlattice that is at least 11 Å across.", "The LO–TO splitting is from Born charges and ε∞ found by perturbation theory with r²SCAN.", "The optical frequencies at Γ are without the shift of the longitudinal modes.", "The sums over the modes are given whether or not the crystal survives to each temperature, and leave out anharmonicity and thermal expansion.", "An instability between the calculated wavevectors could be missed, as could a weak one to a uniform strain.", "The Debye temperature is that of a Debye spectrum with the same mean frequency, and can lie far from the usual one, which rests on the sound waves.", "The dispersion's lines are in the reciprocal axes of the conventional cell, and run from Γ up to the wave that doubles the primitive cell. A point with * is interpolated, which is least sure for the lowest branches, and can make a real mode imaginary. At ζ = 0 the longitudinal modes have their shift for that direction. Only the lowest and the highest modes are listed, and … stands for the rest.", "Wavevectors q are in the reciprocal axes of the conventional cell.", "The remaining notes are on the crystal's structure and ground state.", "The gap in r²SCAN is typically 20 to 30% too narrow, by our tests."], "structure": {"cell": {"a": 5.519, "b": 8.395, "c": 11.275, "beta": 98.44}, "sites": [["Na", "4e", 0.1207, 0.0754, 0.3667], ["Cd", "2a", 0, 0, 0], ["H", "4e", 0.22, 0.6488, 0.332], ["H", "4e", 0.2412, 0.0367, 0.806], ["H", "4e", 0.2515, 0.7133, 0.0148], ["H", "4e", 0.3421, 0.7105, 0.6381], ["S", "4e", 0.3834, 0.2091, 0.6374], ["O", "4e", 0.127, 0.549, 0.3204], ["O", "4e", 0.193, 0.7301, 0.5811], ["O", "4e", 0.2109, 0.092, 0.5766], ["O", "4e", 0.3442, 0.1319, 0.0808], ["O", "4e", 0.3558, 0.2193, 0.7672], ["O", "4e", 0.3578, 0.6623, 0.8699]], "relaxed_in": "r²SCAN", "starting_structure": "a measured one from the Crystallography Open Database"}, "values": {"has_imaginary_modes": false, "highest_frequency_cm-1": 3515, "optical_frequencies_at_gamma_cm-1": [49, 59, 66, 72, 74, 75, 77, 80, 81, 86, 89, 92, 98, 98, 104, 108, 116, 118, 120, 123, 129, 133, 135, 142, 149, 150, 151, 152, 158, 160, 162, 169, 181, 186, 186, 192, 192, 196, 200, 202, 210, 213, 215, 217, 219, 222, 224, 231, 234, 243, 246, 277, 277, 284, 284, 287, 300, 322, 322, 351, 351, 363, 370, 433, 434, 435, 438, 464, 466, 471, 473, 559, 572, 575, 577, 587, 595, 596, 598, 604, 608, 609, 610, 613, 617, 619, 619, 629, 644, 672, 683, 720, 725, 725, 733, 743, 765, 791, 792, 866, 869, 871, 884, 929, 932, 933, 934, 974, 977, 977, 981, 1051, 1055, 1061, 1068, 1095, 1096, 1101, 1154, 1164, 1164, 1188, 1194, 1606, 1608, 1608, 1613, 1676, 1679, 1680, 1680, 3326, 3327, 3338, 3338, 3392, 3393, 3399, 3403, 3454, 3461, 3463, 3466, 3486, 3486, 3510, 3514], "highest_longitudinal_frequency_at_gamma_cm-1": 3515, "frequencies_at_zone_boundary_cm-1": {"q = (0, 0, 1/2)": [35, 35, 38, 38, 62, 62, 73, 73, 78, 78, 86, 86, 90, 90, 92, 92, 96, 96, 112, 112, 117, 117, 126, 126, 130, 130, 145, 145, 150, 150, 156, 156, 167, 167, 177, 177, 189, 189, 191, 191, 198, 198, 206, 206, 213, 213, 221, 221, 224, 224, 236, 236, 246, 246, 282, 282, 284, 284, 293, 293, 322, 322, 352, 352, 368, 368, 434, 434, 437, 437, 466, 466, 472, 472, 564, 564, 577, 577, 593, 593, 599, 599, 605, 605, 610, 610, 615, 615, 622, 622, 637, 637, 678, 678, 722, 722, 731, 731, 774, 774, 787, 787, 868, 868, 879, 879, 931, 931, 934, 934, 975, 975, 981, 981, 1057, 1057, 1069, 1069, 1098, 1098, 1144, 1144, 1173, 1173, 1192, 1192, 1607, 1607, 1611, 1611, 1677, 1677, 1680, 1680, 3326, 3326, 3339, 3339, 3392, 3392, 3401, 3401, 3457, 3457, 3469, 3469, 3501, 3501, 3513, 3513], "q = (0, 1/2, 0)": [47, 47, 52, 52, 67, 67, 73, 73, 75, 75, 79, 79, 83, 83, 96, 96, 104, 104, 113, 113, 121, 121, 124, 124, 136, 136, 145, 145, 147, 147, 156, 156, 165, 165, 172, 172, 182, 182, 195, 195, 202, 202, 204, 204, 209, 209, 224, 224, 228, 228, 235, 235, 253, 253, 274, 274, 286, 286, 296, 296, 323, 323, 351, 351, 366, 366, 433, 433, 438, 438, 468, 468, 471, 471, 563, 563, 579, 579, 586, 586, 597, 597, 608, 608, 610, 610, 617, 617, 621, 621, 658, 658, 665, 665, 716, 716, 730, 730, 755, 755, 804, 804, 865, 865, 889, 889, 930, 930, 932, 932, 976, 976, 978, 978, 1053, 1053, 1064, 1064, 1094, 1094, 1125, 1125, 1187, 1187, 1199, 1199, 1608, 1608, 1611, 1611, 1678, 1678, 1680, 1680, 3332, 3332, 3339, 3339, 3395, 3395, 3412, 3412, 3461, 3461, 3463, 3463, 3486, 3486, 3513, 3513], "q = (0, 1/2, 1/2)": [52, 52, 57, 57, 63, 63, 71, 71, 77, 77, 81, 81, 89, 89, 96, 96, 106, 106, 109, 109, 116, 116, 124, 124, 129, 129, 143, 143, 147, 147, 158, 158, 160, 160, 179, 179, 184, 184, 195, 195, 197, 197, 205, 205, 209, 209, 223, 223, 226, 226, 241, 241, 246, 246, 278, 278, 287, 287, 294, 294, 321, 321, 352, 352, 367, 367, 434, 434, 437, 437, 469, 469, 469, 469, 565, 565, 573, 573, 594, 594, 594, 594, 607, 607, 609, 609, 618, 618, 619, 619, 660, 660, 662, 662, 718, 718, 724, 724, 777, 777, 784, 784, 871, 871, 888, 888, 931, 931, 932, 932, 977, 977, 977, 977, 1057, 1057, 1064, 1064, 1097, 1097, 1121, 1121, 1187, 1187, 1198, 1198, 1607, 1607, 1611, 1611, 1678, 1678, 1680, 1680, 3334, 3334, 3336, 3336, 3396, 3396, 3405, 3405, 3458, 3458, 3464, 3464, 3503, 3503, 3505, 3505], "q = (1/2, 0, 0)": [53, 55, 57, 60, 69, 71, 71, 73, 76, 81, 82, 82, 92, 94, 102, 104, 105, 106, 109, 109, 117, 120, 127, 130, 131, 137, 137, 139, 143, 143, 146, 149, 153, 160, 168, 173, 180, 182, 194, 194, 195, 198, 205, 209, 215, 215, 217, 217, 221, 230, 233, 238, 242, 246, 282, 283, 284, 285, 295, 297, 322, 324, 349, 357, 366, 367, 434, 436, 438, 439, 467, 471, 474, 477, 564, 567, 576, 579, 590, 591, 594, 599, 599, 603, 605, 611, 618, 622, 624, 631, 647, 649, 656, 656, 716, 726, 728, 728, 743, 760, 786, 788, 869, 869, 871, 880, 927, 932, 933, 934, 974, 977, 978, 980, 1059, 1067, 1069, 1084, 1102, 1106, 1110, 1113, 1170, 1172, 1194, 1204, 1602, 1603, 1612, 1615, 1679, 1679, 1680, 1685, 3330, 3334, 3338, 3340, 3395, 3396, 3396, 3397, 3457, 3459, 3467, 3474, 3486, 3497, 3506, 3507], "q = (1/2, 0, 1/2)": [56, 56, 60, 60, 70, 70, 74, 74, 79, 79, 83, 83, 97, 97, 99, 99, 107, 107, 110, 110, 116, 116, 122, 122, 135, 135, 141, 141, 143, 143, 149, 149, 150, 150, 172, 172, 184, 184, 193, 193, 197, 197, 202, 202, 215, 215, 226, 226, 227, 227, 233, 233, 244, 244, 281, 281, 288, 288, 290, 290, 324, 324, 352, 352, 367, 367, 435, 435, 439, 439, 469, 469, 475, 475, 571, 571, 572, 572, 590, 590, 595, 595, 599, 599, 612, 612, 619, 619, 630, 630, 648, 648, 655, 655, 718, 718, 728, 728, 767, 767, 776, 776, 869, 869, 876, 876, 929, 929, 934, 934, 976, 976, 979, 979, 1063, 1063, 1080, 1080, 1104, 1104, 1109, 1109, 1171, 1171, 1198, 1198, 1602, 1602, 1614, 1614, 1679, 1679, 1683, 1683, 3331, 3331, 3340, 3340, 3395, 3395, 3397, 3397, 3459, 3459, 3467, 3467, 3498, 3498, 3502, 3502], "q = (1/2, 1/2, 0)": [59, 59, 62, 62, 68, 68, 74, 74, 79, 79, 90, 90, 91, 91, 102, 102, 106, 106, 112, 112, 120, 120, 129, 129, 135, 135, 138, 138, 146, 146, 149, 149, 151, 151, 170, 170, 185, 185, 188, 188, 197, 197, 208, 208, 212, 212, 217, 217, 220, 220, 237, 237, 243, 243, 284, 284, 287, 287, 291, 291, 322, 322, 354, 354, 366, 366, 435, 435, 439, 439, 470, 470, 474, 474, 566, 566, 577, 577, 590, 590, 599, 599, 602, 602, 610, 610, 617, 617, 631, 631, 646, 646, 656, 656, 717, 717, 730, 730, 752, 752, 791, 791, 866, 866, 884, 884, 929, 929, 932, 932, 976, 976, 979, 979, 1064, 1064, 1073, 1073, 1107, 1107, 1108, 1108, 1168, 1168, 1203, 1203, 1607, 1607, 1609, 1609, 1679, 1679, 1682, 1682, 3331, 3331, 3339, 3339, 3396, 3396, 3398, 3398, 3457, 3457, 3471, 3471, 3490, 3490, 3508, 3508], "q = (1/2, 1/2, 1/2)": [62, 62, 64, 64, 70, 70, 71, 71, 80, 80, 87, 87, 96, 96, 102, 102, 106, 106, 110, 110, 121, 121, 124, 124, 133, 133, 137, 137, 147, 147, 147, 147, 151, 151, 175, 175, 183, 183, 192, 192, 193, 193, 204, 204, 216, 216, 220, 220, 221, 221, 235, 235, 245, 245, 282, 282, 285, 285, 292, 292, 321, 321, 354, 354, 367, 367, 435, 435, 438, 438, 470, 470, 474, 474, 572, 572, 572, 572, 590, 590, 594, 594, 605, 605, 609, 609, 617, 617, 633, 633, 647, 647, 653, 653, 718, 718, 724, 724, 771, 771, 775, 775, 870, 870, 882, 882, 929, 929, 932, 932, 977, 977, 978, 978, 1068, 1068, 1072, 1072, 1107, 1107, 1108, 1108, 1168, 1168, 1202, 1202, 1607, 1607, 1609, 1609, 1679, 1679, 1682, 1682, 3331, 3331, 3338, 3338, 3396, 3396, 3398, 3398, 3460, 3460, 3465, 3465, 3497, 3497, 3504, 3504]}, "dispersion_cm-1": {"(ζ, 0, 0)": {"ζ = 0": [0, 0, 0, 50, 59, 66, 72, 74, 75, 77, 81, 81, 87, 89, 92, 98, 100, "…", 3474, 3486, 3499, 3510, 3514], "ζ = 1/4*": [38, 41, 52, 59, 61, 63, 70, 74, 76, 80, 81, 87, 89, 93, 96, "…", 3474, 3486, 3498, 3508, 3510], "ζ = 1/2": [53, 55, 57, 60, 69, 71, 71, 73, 76, 81, 82, 82, 92, 94, 102, "…", 3474, 3486, 3497, 3506, 3507]}, "(0, ζ, 0)": {"ζ = 0": [0, 0, 0, 49, 59, 68, 72, 74, 75, 77, 80, 82, 87, 89, 98, 98, 100, "…", 3466, 3486, 3486, 3514, 3515], "ζ = 1/4*": [25, 28, 42, 58, 59, 65, 69, 73, 74, 79, 79, 81, 89, 92, 93, "…", 3464, 3486, 3486, 3513, 3514], "ζ = 1/2": [47, 47, 52, 52, 67, 67, 73, 73, 75, 75, 79, 79, 83, 83, 96, 96, 104, 104, 113, 113, 121, 121, 124, 124, 136, 136, 145, 145, 147, 147, "…", 3412, 3412, 3461, 3461, 3463, 3463, 3486, 3486, 3513, 3513]}, "(0, 0, ζ)": {"ζ = 0": [0, 0, 0, 52, 59, 66, 72, 74, 75, 77, 81, 86, 87, 89, 92, 98, 102, "…", 3475, 3486, 3510, 3512, 3514], "ζ = 1/4*": [18, 19, 36, 47, 53, 66, 73, 73, 76, 77, 83, 84, 88, 91, 92, "…", 3472, 3492, 3507, 3512, 3514], "ζ = 1/2": [35, 35, 38, 38, 62, 62, 73, 73, 78, 78, 86, 86, 90, 90, 92, 92, 96, 96, 112, 112, 117, 117, 126, 126, 130, 130, 145, 145, 150, 150, "…", 3401, 3401, 3457, 3457, 3469, 3469, 3501, 3501, 3513, 3513]}}, "density_of_states": {"bin_width_cm-1": 200, "percent_of_modes": [28, 16, 11, 13, 8, 7, 1, 0, 5, 0, 0, 0, 0, 0, 0, 0, 5, 6]}, "mean_frequency_cm-1": 839, "mean_frequency_by_element_cm-1": {"Na": 172, "Cd": 117, "H": 1702, "S": 672, "O": 463}, "debye_temperature_of_the_mean_frequency_K": 1610, "widest_gap_cm-1": 1637, "branch_groups": [{"branches": 54, "range_cm-1": [0, 264], "kinetic_energy_percent": {"O": 60, "Na": 19, "Cd": 10}}, {"branches": 6, "range_cm-1": [274, 300], "kinetic_energy_percent": {"O": 69, "Na": 23}}, {"branches": 2, "range_cm-1": [320, 326], "kinetic_energy_percent": {"O": 78, "Cd": 13}}, {"branches": 4, "range_cm-1": [348, 375], "kinetic_energy_percent": {"O": 87}}, {"branches": 4, "range_cm-1": [433, 439], "kinetic_energy_percent": {"O": 99}}, {"branches": 4, "range_cm-1": [464, 477], "kinetic_energy_percent": {"O": 96}}, {"branches": 20, "range_cm-1": [559, 683], "kinetic_energy_percent": {"O": 49, "H": 38, "S": 13}}, {"branches": 8, "range_cm-1": [715, 821], "kinetic_energy_percent": {"H": 92}}, {"branches": 4, "range_cm-1": [864, 889], "kinetic_energy_percent": {"H": 89}}, {"branches": 4, "range_cm-1": [927, 935], "kinetic_energy_percent": {"H": 88, "O": 10}}, {"branches": 4, "range_cm-1": [974, 981], "kinetic_energy_percent": {"O": 91}}, {"branches": 8, "range_cm-1": [1051, 1154], "kinetic_energy_percent": {"O": 54, "S": 43}}, {"branches": 4, "range_cm-1": [1164, 1204], "kinetic_energy_percent": {"O": 54, "S": 43}}, {"branches": 4, "range_cm-1": [1602, 1615], "kinetic_energy_percent": {"H": 94}}, {"branches": 4, "range_cm-1": [1676, 1689], "kinetic_energy_percent": {"H": 93}}, {"branches": 4, "range_cm-1": [3326, 3358], "kinetic_energy_percent": {"H": 95}}, {"branches": 4, "range_cm-1": [3392, 3418], "kinetic_energy_percent": {"H": 93}}, {"branches": 8, "range_cm-1": [3454, 3515], "kinetic_energy_percent": {"H": 94}}], "zero_point_energy_meV_per_atom": 156.1, "vibrational_free_energy_meV_per_atom": {"50 K": 156, "100 K": 154, "200 K": 146, "298 K": 131, "600 K": 61, "1000 K": -77}, "vibrational_entropy_J_per_K_mol_atoms": {"50 K": 1.6, "100 K": 5.1, "200 K": 11.3, "298 K": 16.3, "600 K": 27.9, "1000 K": 38.1}, "isochoric_heat_capacity_J_per_K_mol_atoms": {"50 K": 3.2, "100 K": 6.9, "200 K": 11.2, "298 K": 14.1, "600 K": 18.7, "1000 K": 21.2}, "isochoric_specific_heat_at_298_K_J_per_g_K": 0.833, "mean_on_site_force_constant_N_per_m": {"Na": 47, "Cd": 155, "H": 260, "S": 1227, "O": 420}, "rms_displacement_along_one_axis_at_298_K_Å": {"Na": 0.136, "Cd": 0.116, "H": 0.183, "S": 0.106, "O": 0.139}, "rms_displacement_along_one_axis_at_0_K_Å": {"Na": 0.071, "Cd": 0.044, "H": 0.139, "S": 0.047, "O": 0.07}, "rms_displacement_by_axis_at_298_K_Å": {"Na": {"a": 0.143, "b": 0.138, "c": 0.128}, "Cd": {"a": 0.122, "b": 0.114, "c": 0.111}, "H": {"a": 0.178, "b": 0.193, "c": 0.176}, "S": {"a": 0.102, "b": 0.111, "c": 0.107}, "O": {"a": 0.132, "b": 0.144, "c": 0.14}}}, "ground_state": {"method": "r²SCAN", "program": "dft", "energy_above_hull_meV_per_atom": 1, "magnetic_order": "none"}, "notes_on_the_results": {"notes": ["The zone's boundary is listed only where a wave doubles the cell. The softest mode there has 45% of its kinetic energy on O, 30% on Cd and 14% on S, and moves the atoms mostly along b. O moves furthest."]}, "run_times": {"this_property": ["r²SCAN single point, 348 runs: from 9 s (50 atoms, 32 k-points) to 98 s (100 atoms, 16 k-points) on 16 vCPUs, summing to 3.6 h.", "r²SCAN DFPT permittivity and Born charges with their ground state (50 atoms, 16 k-points, further k-points of its own for the field's response): 50 s on 16 vCPUs (Intel Xeon).", "phonopy, phonon spectrum and thermal properties from given force constants (50 atoms): 66 s on 4 vCPUs (Intel Xeon).", "phonopy, phonon density of states from given force constants (50 atoms): 15 s on 4 vCPUs (Intel Xeon).", "phonopy, phonon dispersion from given force constants (50 atoms): 5 s on 4 vCPUs (Intel Xeon).", "Together these used 58 vCPU-hours."]}}